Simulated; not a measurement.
{"formula": "GeS2", "space_group": "P2_1/c", "property": "point defect", "of": {"defect": "interstitial Ge"}, "method": {"name": "r²SCAN+rVV10 supercell at one k-point, searched from several starting structures in PBEsol, corrected for its size, and set against HSE06's band edges", "program": "VASP 6.6.1, with our DFT code for the band edges and the permittivity, and pydefect 0.10.1 for the correction", "known_error": "This sort of defect wasn't checked systematically, but donors' levels deeper than 0.1 eV were 0.4 eV from measured ones on average, and anion vacancies' 0.6 eV; formation energies were 0.5 eV off for Schottky and Frenkel pairs, nearly all in halides, and a like calculation of neutral oxygen vacancies was 0.8 eV off."}, "notes": ["Charges from +4 to −2 were calculated, in a supercell of 96 atoms whose images lie 13.2 Å apart. There, at one mean-value k-point, away from Γ, VASP relaxed 30 defect structures with PBEsol, and then, with r²SCAN+rVV10, the best at each charge that the defect held. A relaxation stops, often at its first step in the second functional, once it is predicted to gain under 4 meV more in the first or 8 meV in the second, and that gain is counted. One that runs out of steps may have up to 50 meV left. The size correction (after Kumagai and Oba) uses a static permittivity of 4.2 to 8.0 by axis.", "Each charge's spin was chosen in PBEsol, at a k-point that splits degenerate levels, so a higher one may be the true one. Only its likeliest places were calculated, so a lower one may have been missed. Only the nearest neighbours are listed, so longer bonds may be left out. HSE06 often makes so wide a gap too narrow, by a few tenths of an eV or, in the widest, by over 2 eV, so levels may lie further from one edge or both than is given, and one just inside the true gap may be missed. The edges' error also passes into the formation energies of charged states, and of those with a shallow or localised carrier.", "The remaining notes are on the crystal's structure and ground state.", "A real form can lie above another if it is made at high pressure or temperature. DFT can also misrank two forms, as r²SCAN puts rutile above anatase, and hcp Co above bcc.", "The gap in r²SCAN+rVV10 is typically 20 to 30% too narrow, by our tests."], "caution": "Some of these results are doubtful; see the notes after them.", "structure": {"cell": {"a": 6.719, "b": 16.122, "c": 11.445, "beta": 90.79}, "sites": [["Ge", "4e", 0.1576, 0.1527, 0.279], ["Ge", "4e", 0.1734, 0.6925, 0.7761], ["Ge", "4e", 0.329, 0.1516, 0.7208], ["Ge", "4e", 0.3399, 0.5026, 0.7045], ["S", "4e", 0.0731, 0.1691, 0.5998], ["S", "4e", 0.1686, 0.6772, 0.2133], ["S", "4e", 0.1763, 0.6091, 0.622], ["S", "4e", 0.2213, 0.0364, 0.3779], ["S", "4e", 0.2727, 0.1129, 0.1053], ["S", "4e", 0.3293, 0.2442, 0.8633], ["S", "4e", 0.3332, 0.0257, 0.8006], ["S", "4e", 0.4202, 0.6677, 0.9019]], "relaxed_in": "r²SCAN+rVV10", "starting_structure": "a measured one from the Crystallography Open Database"}, "values": {"host_band_gap_eV": 3.47, "stable_charges": [2, 0, -2], "further_charges_may_be_stable": true, "transition_levels": [{"charges": "+2/0", "above_valence_band_eV": 1.47, "below_conduction_band_eV": 2.0}, {"charges": "0/-2", "above_valence_band_eV": 3.01, "below_conduction_band_eV": 0.46}], "formation_energy_with_fermi_level_at_valence_band_top_eV": {"+2": -1.63, "+1": 0.29, "0": 1.31, "-1": 4.35, "-2": 7.33}, "formation_energy_with_fermi_level_in_mid_gap_eV": 1.31, "growth_for_these_energies": {"favours_the_defect": "most", "chemical_potentials_from_elements_at_0_K_eV": {"Ge": 0.0}, "in_equilibrium_with": ["elemental Ge"]}, "opposite_growth": {"chemical_potentials_from_elements_at_0_K_eV": {"Ge": -1.17}, "in_equilibrium_with": ["elemental S"], "adds_to_formation_energy_eV": 1.18}, "capture_of_a_carrier": {"charge_before": 1, "captures": "hole", "zero_phonon_line_eV": 1.92, "relaxation_energy_eV": 0.37, "mean_phonon_energy_meV": 27, "huang_rhys_factor": 13.8, "classical_barrier_to_nonradiative_capture_eV": 1.63, "emission_peak_if_radiative_eV": 1.55, "emission_width_at_300_K_eV": 0.34}}, "ground_state": {"method": "r²SCAN+rVV10", "program": "our DFT code", "energy_above_hull_meV_per_atom": 8, "magnetic_order": "none"}, "notes_on_the_results": {"notes": ["Aligned by the mean electrostatic potential, HSE06's valence-band top lies 0.42 eV below r²SCAN+rVV10's, and its conduction-band bottom 0.30 eV above r²SCAN+rVV10's, whose gap is 2.75 eV with the supercell's settings. Unless it is said below, a deep level stays put while those edges move, so its depth changes by that edge's shift.", "The level (+2/0) takes more than one electron at once (negative U), and there the charge +1 lies 0.45 eV higher. The level (0/−2) takes more than one electron at once, but there the charge −1 lies 0.03 eV higher, so near that a negative U isn't shown.", "At a charge of +2, it has 5 S at 2.53 to 3.04 Å. At a charge of 0, it has 2 S at 2.30 to 2.60 Å and 1 Ge at 2.50 Å, and one S atom has moved 1.3 Å away from it. At a charge of −2, it has 2 S at 2.39 to 2.42 Å and 2 Ge at 2.57 to 2.87 Å, and 2 S atoms have moved 1.1 to 1.3 Å away from it.", "At a charge of +1 the defect can capture a hole from the valence-band top, which frees 1.92 eV. The atoms then move, by 4.6 amu^½ Å in mass-weighted distance, and give 0.37 eV to phonons, so the emission peaks at 1.55 eV. Of that relaxation, 0.07 eV is the correction for the cell's size, mostly for the ions' polarisation beyond it. The motion and its forces are only those within the cell. By the forces that set off that motion, the phonons' mean energy is 27 meV, and so the Huang–Rhys factor is 14. That makes the band 0.23 eV wide at half its height in the cold, and 0.34 eV at 300 K. The two states' parabolas cross 1.6 eV up, which is the classical barrier to capture without light. Any error in HSE06's gap passes into these energies. This capture is at the level (+2/+1), 1.92 eV above the valence-band top and 1.55 eV below the conduction-band bottom. That isn't among the levels above, since the state at a charge of +1 misses being stable by 0.45 eV where it comes nearest. In that state, with one unpaired electron and 52% of the atoms' spin on two Ge and one S, it has 5 S at 2.55 to 2.93 Å. Stiff modes rule the phonons' mean energy, so the Huang–Rhys factor is a lower bound. In our tests in GaN, this method's emission peaks were 0.15 to 0.9 eV too low.", "With the Fermi level at the valence-band top, the formation energy is 0.59 eV at a charge of +4 and 0.28 eV at +3. By these runs those charges are never stable, and in a larger cell the defect may not keep them.", "With the Fermi level less than 0.82 eV above the valence-band top its energy is below zero, so it would form until it had pushed the Fermi level back.", "The remaining notes are on the crystal's structure and ground state.", "The crystal lies 8 meV per atom above another structure of this formula, a measured one (COD 1528803) in space group I-42d, whose strongest bonds, judged by their lengths, form a three-dimensional network."]}, "run_times": {"this_property": ["Our DFT code, r²SCAN single point, 2 runs (48 atoms): 10 s (8 k-points) and 20 s (36 k-points) on 16 vCPUs (AMD EPYC).", "Our DFT code, r²SCAN single point with band energies, 3 runs (48 atoms): from 15 s (8 k-points, bands at 15 k-points) to 27 s (8 k-points, bands at 37 k-points) on 16 vCPUs (AMD EPYC), summing to 63 s.", "Our DFT code, HSE06 single point with band energies (48 atoms, 4 k-points, bands at 2 k-points): 3.3 min on 32 vCPUs (AMD EPYC).", "Our DFT code, r²SCAN DFPT Γ-point phonons, permittivity and Born charges with their ground state (48 atoms, 16 k-points, 16-point k-mesh for the density and further k-points of its own for the field's response): 8.4 min on 16 vCPUs (AMD EPYC).", "pydefect, finite-size charge corrections, 32 runs: 2 to 3 s each on 4 vCPUs (Intel Xeon), summing to 68 s.", "Its runs, timed or not, include those on the perfect crystal, and any on an element, but not those behind its hull of competing phases."]}}